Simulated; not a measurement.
{"formula": "Ba2NbF8", "space_group": "Cm", "property": "piezoelectric response", "method": {"name": "r²SCAN, from the Berry phases and stresses of strained cells, the Born charges and the vibrations at Γ, at 0 K, with those charges from Berry phases, and with the electronic permittivity in HSE06, in its magnetic order and averaged over that order's domains", "program": "dft", "known_error": "In our tests of r²SCAN on three crystals like wurtzite, d₃₃ was 2 to 20% from the measured one, and a soft crystal's coefficients, or those whose electrons' and atoms' parts largely cancel, can be much further off; none of those tests was on a magnet."}, "notes": ["Perturbation theory here doesn't take r²SCAN with spin, so the electronic permittivity, on which k² and g rest in part, is HSE06's. In our tests HSE06's electronic permittivity was 5% below the measured one in MnO, and 7 to 25% below PBEsol+U's in four oxides.", "The coefficients are the independent ones of one structural domain, in Voigt's notation, with x along a and y in the plane of a and b. e is for a held strain, and d for a free crystal. Both change sign in the inverted crystal.", "The remaining notes are on the crystal's structure and ground state.", "r²SCAN can choose the wrong magnetic order, or give one to a crystal that really has none."], "caution": "The crystal's structure or ground state is in some doubt; see the notes after the results.", "values": {"largest_longitudinal_e_C_per_m2": 0.3, "largest_longitudinal_d_pC_per_N": 3.5, "largest_shear_d_pC_per_N": 5.7, "size_of_hydrostatic_d_pC_per_N": 3.5, "largest_longitudinal_g_mV_m_per_N": 45.3, "largest_thickness_coupling_k2_percent": 0.9, "largest_shear_thickness_coupling_k2_percent": 1.5, "largest_clamped_film_e31f_C_per_m2": 0.32, "largest_harvesting_figure_GPa": 1.2, "e_C_per_m2": {"e11": 0.08, "e12": 0.16, "e13": 0.34, "e15": -0.03, "e24": -0.05, "e26": 0.16, "e31": 0.12, "e32": 0.1, "e33": -0.22, "e35": 0.04}, "d_pC_per_N": {"d11": -1.4, "d12": 2.3, "d13": 2.4, "d15": -0.4, "d24": -1.0, "d26": 4.1, "d31": 1.2, "d32": 3.2, "d33": -3.1, "d35": 1.1}, "elastic_constants_GPa": {"C11": 96.1, "C12": 45.5, "C13": 42.1, "C22": 54.5, "C23": 42.1, "C33": 128, "C44": 34.4, "C55": 35.4, "C66": 37.3, "C15": -8.8, "C25": -2.4, "C35": -6.8, "C46": -3.1}}, "structure": {"cell": {"a": 6.383, "b": 15.498, "c": 4.175, "beta": 124.74}, "sites": [["Ba", "4b", 0, 0.165, 0], ["Nb", "2a", 0.4882, 0, 0.0514], ["F", "2a", 0.1749, 0, 0.0623], ["F", "2a", 0.6073, 0, 0.6645], ["F", "4b", 0.2689, 0.4139, 0.3122], ["F", "4b", 0.2888, 0.1034, 0.7391], ["F", "4b", 0.5002, 0.2312, 0.4941]], "relaxed_in": "r²SCAN", "starting_structure": "a calculated one from the Alexandria database"}, "ground_state": {"method": "r²SCAN", "program": "dft", "energy_above_hull_meV_per_atom": 55, "magnetic_order": "antiferromagnetic"}, "notes_on_the_results": {"notes": ["The longitudinal e is largest in size along (x, y, z) = (−0.38, 0.00, 0.93), at −0.30 C/m². Of that, −0.05 comes from the electrons with the atoms held, and −0.25 from the atoms' shifts, to which the vibration at 220 cm⁻¹ (83% F and 17% Nb, by kinetic energy) gives −0.14.", "A plate's most nearly longitudinal thickness vibration has a coupling k² of up to 0.9%, with the plate's normal along (x, y, z) = (−0.42, 0.00, 0.91). Along it, the static permittivity with the cell held is 8.4, and the stiffness against stretching is 133 GPa. A shear thickness vibration's k² is up to 1.5%, with the normal along (x, y, z) = (−0.75, 0.00, 0.67). Its motion is along (x, y, z) = (0.73, 0.00, 0.68), with an e of 0.20 C/m² in size and a stiffness at zero field of 34.1 GPa. The static permittivity along that normal is 8.4.", "In a film that its substrate holds in the plane, the transverse coefficient e₃₁,f, which is the charge on its faces for a stretch in the plane, is up to 0.32 C/m² in size, with the film's normal along (x, y, z) = (−0.99, 0.00, 0.11). With that normal, e₃₁,f is −0.32 C/m² for a stretch along (x, y, z) = (0.11, 0.00, 0.99), against −0.12 for one across that. Of the −0.32, −0.03 comes from the electrons with the atoms held, and −0.29 from the atoms' shifts. The harvesting figure e₃₁,f²/ε is up to 1.2 GPa, with the normal along (x, y, z) = (−0.99, 0.00, 0.13), where the film's relative permittivity is 9.7.", "In size, the largest longitudinal d is 3.5 pC/N, along (x, y, z) = (−0.25, 0.00, 0.97). The largest voltage coefficient g of a plate with electrodes on its faces, which is d over the free crystal's permittivity, both along its normal, is 45.3 mV m/N, along (x, y, z) = (−0.28, 0.00, 0.96). The largest shear coefficient of any cut is 5.7 pC/N in size, with the field along (x, y, z) = (−0.75, 0.00, 0.67), and the shear in a plane that contains the field. The hydrostatic coefficient, which is the polarisation that an equal pressure on all sides gives, is 3.5 pC/N in size.", "For comparison, the crystal was relaxed again and calculated wholly in PBEsol, with a U of 3.5 eV on Nb. Its volume there is 1.1% smaller. Its gap on the k-mesh is then 2.16 eV. That gives a largest longitudinal e of 0.25 C/m² and d of 2.6 pC/N. That relaxation, and any run in PBEsol with phonons or Berry phases, count in this record's times, but not in its values.", "The remaining notes are on the crystal's structure and ground state.", "Without a U, the gap in r²SCAN of a compound with moments on an open d shell can be several times too narrow."]}, "run_times": {"this_property": ["r²SCAN finite-difference Γ-point phonons with their ground state (22 atoms, 112 k-points, spin-polarised): 70 min on 16 vCPUs (Intel Xeon).", "r²SCAN single point with Berry-phase polarisation, 80 runs (22 atoms, spin-polarised): from 38 s (175 k-points) to 4.4 min (324 k-points) on 16 vCPUs, summing to 2.2 h.", "HSE06 single point (22 atoms, 36 k-points, spin-polarised): 2.9 min on 16 vCPUs (Intel Xeon).", "HSE06 DFPT permittivity and Born charges with their ground state (22 atoms, 36 k-points, further k-points of its own for the field's response, spin-polarised): 17 min on 32 vCPUs (Intel Xeon).", "PBEsol+U single point, 3 runs (22 atoms, spin-polarised): from 12 s (36 k-points) to 25 s (112 k-points) on 16 vCPUs (AMD EPYC), summing to 55 s.", "PBEsol+U single point, 2 runs (22 atoms, 16 k-points, spin-polarised, light settings): 11 to 14 s each on 4 vCPUs (AMD EPYC).", "PBEsol+U search for the lowest filling of the orbitals, 2 runs (22 atoms, 12 k-points, spin-polarised, light settings): 12 to 54 s each on 4 vCPUs (AMD EPYC).", "PBEsol+U relaxation (22 atoms, 36 k-points, spin-polarised, 6 steps): 21 s on 16 vCPUs (AMD EPYC).", "PBEsol+U single point with band energies, 2 runs (22 atoms, 112 k-points, spin-polarised): 39 s (bands at 113 k-points) and 40 s (bands at 52 k-points) on 16 vCPUs (AMD EPYC).", "PBEsol+U DFPT Γ-point phonons, permittivity and Born charges with their ground state (22 atoms, 56 k-points, further k-points of its own for the field's response, spin-polarised): 3.9 min on 16 vCPUs (Intel Xeon).", "PBEsol+U single point with Berry-phase polarisation, 13 runs (22 atoms, 45 k-points, spin-polarised): 13 to 51 s each on 16 vCPUs, summing to 4.2 min.", "Together these used 66 vCPU-hours."]}}